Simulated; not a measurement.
{"series": "the step H in the O vacancy + H on a nearby anion → the vacancy + H₂, in a cell of charge +2, at the O vacancy of amorphous Al₂O₃ in a stack of Al₂O₃ on GaN(0001), by its depth at interface 1, the Ga face, (0001), of GaN under Al₂O₃", "what_changes": "its depth, and with it the local bonds and strain, which differ from site to site", "about": "These values are gathered from the members' own records, and the series may have further members that aren't given here. A pair of members is compared in the methods that have both. The methods disagree on it if two put it in opposite orders, each by more than any stated margin, and it's otherwise too close to tell if one is within that margin. Signs are counted likewise. A percentage is null where the mean size is within the margin. Agreement between methods doesn't show that they're right.", "quantities": [{"quantity": "the barrier from the start, in eV", "methods_and_checks": ["Plane-wave PAW DFT, with waves that fade out about a cutoff of 510 eV and end at 561, the one k-point (¼, ¼, ¼) and 0.01 eV of Gaussian smearing. A learned potential proposed each route, and r²SCAN and HSE06 each relaxed its ends and its elastic band, unless a member's note says otherwise. The other hybrids are single points on HSE06's path, and the other functionals on r²SCAN's. Each member has its own lowest route, so the partner atoms can differ, as well as what the series changes. A route has a start and an end. Each is this route's own local minimum, with the reactants or the products side by side, and their lowest form can lie well under it. Against 10 measured activation energies of H₂'s reaction with dangling bonds and of the H's loss, with zero-point terms, HSE06 was 0.35 eV off on average (16% of their size). That missed our marks, but beat predicting no change between like cases. The others' mean misses were: HISS 0.36 eV (17%), r²SCAN 0.39 eV (18%). At the Si and Ge of a channel, its barriers counted from H₂ in the gas were on average 0.33 eV too low (21%), and its energies to free an H atom 0.48 eV too high (18%). Some of the measured barriers count from H₂ dissolved in the oxide, which could move that first error by 0.1 eV (6%) either way. Those are all in Si, SiGe, SiC or SiO₂, and no other material's, passivant's or step's energy was checked. On Al₂O₃ on GaN(0001): The disorder of so small a cell leaves a built-in field of about 0.9 V/nm in the film, in HSE06, which shifts its levels with depth. The Al₂O₃ has partly ordered, following the crystal, with its O in five planes, so it is no true glass, though its band edges are taken as the glass's."], "members": [{"member": "at a depth of 0.8 Å (O157, which was bonded to two Al and one Ga)", "HSE06": 1.69, "HISS": 1.85, "r²SCAN": 1.56}, {"member": "at a depth of 1.1 Å (O154, which was bonded to two Al and one Ga)", "HSE06": 0.64, "HISS": 0.73, "r²SCAN": 0.55}, {"member": "at a depth of 2.7 Å (O206, which was bonded to three Al)", "HSE06": 0.26, "HISS": 0.31, "r²SCAN": 0.16}, {"member": "at a depth of 4.8 Å (O207, which was bonded to three Al)", "HSE06": 1.19, "HISS": 1.3, "r²SCAN": 1.01}], "agreement": {"margin": 0.05, "all methods": {"on_each_member's_sign": {"agree": 4, "disagree": 0}, "on_each_pair's_order": {"agree": 6, "disagree": 0}}, "HISS against HSE06": {"on_each_member's_sign": {"agree": 4, "disagree": 0}, "on_each_pair's_order": {"agree": 6, "disagree": 0}, "mean_difference": 0.103, "mean_absolute_difference_as_percent_of_the_mean_size": 10.8, "mean_absolute_difference_in_changes_between_members_as_percent_of_their_mean_size": 7.2}, "r²SCAN against HSE06": {"on_each_member's_sign": {"agree": 4, "disagree": 0}, "on_each_pair's_order": {"agree": 6, "disagree": 0}, "mean_difference": -0.125, "mean_absolute_difference_as_percent_of_the_mean_size": 13.2, "mean_absolute_difference_in_changes_between_members_as_percent_of_their_mean_size": 6.2}}}, {"quantity": "the reverse barrier, in eV", "methods_and_checks": ["Plane-wave PAW DFT, with waves that fade out about a cutoff of 510 eV and end at 561, the one k-point (¼, ¼, ¼) and 0.01 eV of Gaussian smearing. A learned potential proposed each route, and r²SCAN and HSE06 each relaxed its ends and its elastic band, unless a member's note says otherwise. The other hybrids are single points on HSE06's path, and the other functionals on r²SCAN's. Each member has its own lowest route, so the partner atoms can differ, as well as what the series changes. A route has a start and an end. Each is this route's own local minimum, with the reactants or the products side by side, and their lowest form can lie well under it. Against 10 measured activation energies of H₂'s reaction with dangling bonds and of the H's loss, with zero-point terms, HSE06 was 0.35 eV off on average (16% of their size). That missed our marks, but beat predicting no change between like cases. The others' mean misses were: HISS 0.36 eV (17%), r²SCAN 0.39 eV (18%). At the Si and Ge of a channel, its barriers counted from H₂ in the gas were on average 0.33 eV too low (21%), and its energies to free an H atom 0.48 eV too high (18%). Some of the measured barriers count from H₂ dissolved in the oxide, which could move that first error by 0.1 eV (6%) either way. Those are all in Si, SiGe, SiC or SiO₂, and no other material's, passivant's or step's energy was checked. On Al₂O₃ on GaN(0001): The disorder of so small a cell leaves a built-in field of about 0.9 V/nm in the film, in HSE06, which shifts its levels with depth. The Al₂O₃ has partly ordered, following the crystal, with its O in five planes, so it is no true glass, though its band edges are taken as the glass's."], "members": [{"member": "at a depth of 0.8 Å (O157, which was bonded to two Al and one Ga)", "HSE06": 0.52, "HISS": 0.6, "r²SCAN": 0.46}, {"member": "at a depth of 1.1 Å (O154, which was bonded to two Al and one Ga)", "HSE06": 0.38, "HISS": 0.41, "r²SCAN": 0.37}, {"member": "at a depth of 2.7 Å (O206, which was bonded to three Al)", "HSE06": 0.67, "HISS": 0.86, "r²SCAN": 0.61}, {"member": "at a depth of 4.8 Å (O207, which was bonded to three Al)", "HSE06": 0.3, "HISS": 0.41, "r²SCAN": 0.23}], "agreement": {"margin": 0.05, "all methods": {"on_each_member's_sign": {"agree": 4, "disagree": 0}, "on_each_pair's_order": {"agree": 5, "disagree": 0, "too_close_to_tell": 1}}, "HISS against HSE06": {"on_each_member's_sign": {"agree": 4, "disagree": 0}, "on_each_pair's_order": {"agree": 5, "disagree": 0, "too_close_to_tell": 1}, "mean_difference": 0.102, "mean_absolute_difference_as_percent_of_the_mean_size": 21.9, "mean_absolute_difference_in_changes_between_members_as_percent_of_their_mean_size": 40.8}, "r²SCAN against HSE06": {"on_each_member's_sign": {"agree": 4, "disagree": 0}, "on_each_pair's_order": {"agree": 6, "disagree": 0}, "mean_difference": -0.05, "mean_absolute_difference_as_percent_of_the_mean_size": 10.7, "mean_absolute_difference_in_changes_between_members_as_percent_of_their_mean_size": 14.4}}}, {"quantity": "the reaction energy, in eV", "methods_and_checks": ["Plane-wave PAW DFT, with waves that fade out about a cutoff of 510 eV and end at 561, the one k-point (¼, ¼, ¼) and 0.01 eV of Gaussian smearing. A learned potential proposed each route, and r²SCAN and HSE06 each relaxed its ends and its elastic band, unless a member's note says otherwise. The other hybrids are single points on HSE06's path, and the other functionals on r²SCAN's. Each member has its own lowest route, so the partner atoms can differ, as well as what the series changes. A route has a start and an end. Each is this route's own local minimum, with the reactants or the products side by side, and their lowest form can lie well under it. Against 10 measured activation energies of H₂'s reaction with dangling bonds and of the H's loss, with zero-point terms, HSE06 was 0.35 eV off on average (16% of their size). That missed our marks, but beat predicting no change between like cases. The others' mean misses were: HISS 0.36 eV (17%), r²SCAN 0.39 eV (18%). At the Si and Ge of a channel, its barriers counted from H₂ in the gas were on average 0.33 eV too low (21%), and its energies to free an H atom 0.48 eV too high (18%). Some of the measured barriers count from H₂ dissolved in the oxide, which could move that first error by 0.1 eV (6%) either way. Those are all in Si, SiGe, SiC or SiO₂, and no other material's, passivant's or step's energy was checked. On Al₂O₃ on GaN(0001): The disorder of so small a cell leaves a built-in field of about 0.9 V/nm in the film, in HSE06, which shifts its levels with depth. The Al₂O₃ has partly ordered, following the crystal, with its O in five planes, so it is no true glass, though its band edges are taken as the glass's."], "members": [{"member": "at a depth of 0.8 Å (O157, which was bonded to two Al and one Ga)", "HSE06": 1.17, "HISS": 1.25, "r²SCAN": 1.1}, {"member": "at a depth of 1.1 Å (O154, which was bonded to two Al and one Ga)", "HSE06": 0.27, "HISS": 0.32, "r²SCAN": 0.18}, {"member": "at a depth of 2.7 Å (O206, which was bonded to three Al)", "HSE06": -0.41, "HISS": -0.55, "r²SCAN": -0.45}, {"member": "at a depth of 4.8 Å (O207, which was bonded to three Al)", "HSE06": 0.88, "HISS": 0.89, "r²SCAN": 0.77}], "agreement": {"margin": 0.05, "all methods": {"on_each_member's_sign": {"agree": 4, "disagree": 0}, "on_each_pair's_order": {"agree": 6, "disagree": 0}}, "HISS against HSE06": {"on_each_member's_sign": {"agree": 4, "disagree": 0}, "on_each_pair's_order": {"agree": 6, "disagree": 0}, "mean_difference": 0.0, "mean_absolute_difference_as_percent_of_the_mean_size": 10.3, "mean_absolute_difference_in_changes_between_members_as_percent_of_their_mean_size": 13.1}, "r²SCAN against HSE06": {"on_each_member's_sign": {"agree": 4, "disagree": 0}, "on_each_pair's_order": {"agree": 6, "disagree": 0}, "mean_difference": -0.0775, "mean_absolute_difference_as_percent_of_the_mean_size": 11.4, "mean_absolute_difference_in_changes_between_members_as_percent_of_their_mean_size": 4.3}}}]}